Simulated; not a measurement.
{"material": "amorphous Ta₇₃Hf₁₉Nb₈ oxide", "nominal_atomic_percent": {"Hf": 5.58, "Nb": 2.35, "O": 70.63, "Ta": 21.44}, "how_its_cells_were_made": "The learned potential PET-MAD-S 1.6 cooled 6 melts of about 101 atoms (starting temperature 4100 to 4500 K) at 90 to 99 K/ps, with its pressure corrected to DFT's, to 45% of their starting temperature, and then to 300 K in a few ps. VASP, in r²SCAN+rVV10 without spin, then relaxed each glass's atoms and volume at 0 K. Springs kept the hot anions from pairing. So fast a quench leaves more disorder than a real glass has, and the composition may really crystallise or unmix.", "cell": "Number 1 of 5. One cell's values scatter about the glass's.", "atoms_in_the_cell": {"Hf": 6, "Nb": 2, "O": 72, "Ta": 22}, "structure": {"method": "A learned potential's quench, last relaxed in r²SCAN+rVV10 by our DFT code.", "cubic_cell_side_angstrom": 11.123, "positions_angstrom": {"Hf": [[5.59, 4.38, 10.03], [9.51, 0.79, 1.31], [9.03, 1.6, 8.17], [6.72, 5.09, 5.37], [3.42, 1.5, 10.23], [5.2, 10.82, 4.93]], "Nb": [[9.8, 4.57, 7.45], [8.24, 2.04, 4.93]], "O": [[10.47, 10.49, 2.3], [10.06, 7.38, 0.03], [10.45, 8.52, 7.37], [6.85, 0.99, 4.57], [4.65, 9.7, 9.71], [3.22, 4.57, 1.9], [9.32, 2.94, 6.43], [7.38, 4.29, 11.05], [6.17, 9.22, 4.1], [4.51, 1.79, 5.58], [2.17, 10.87, 10.43], [7.94, 3.89, 3.95], [0.33, 9.21, 9.76], [10.64, 4.4, 11.08], [8.38, 5.69, 6.78], [4.57, 1.02, 8.66], [6.15, 5.59, 1.79], [3.63, 7.19, 3.12], [0.53, 7.11, 2.62], [4.8, 8.43, 0.8], [0.89, 1.23, 4.36], [2.2, 7.48, 5.36], [0.41, 4.57, 6.72], [2.2, 2.68, 6.24], [4.28, 5.9, 10.51], [8.61, 0.67, 6.34], [8.15, 10.46, 8.35], [5.06, 3.63, 8.27], [4.1, 0.31, 0.64], [2.42, 9.24, 2.0], [6.36, 6.24, 9.2], [3.91, 7.25, 8.3], [5.01, 4.83, 4.3], [10.88, 10.69, 6.05], [2.4, 4.53, 8.81], [7.53, 6.57, 4.23], [8.71, 7.67, 8.93], [8.48, 3.69, 8.79], [5.93, 6.45, 6.53], [6.93, 8.16, 10.88], [8.85, 2.93, 1.4], [2.85, 2.28, 2.94], [0.98, 9.5, 4.14], [3.18, 10.95, 4.67], [5.87, 0.06, 6.86], [9.47, 1.34, 3.69], [5.15, 0.37, 2.89], [1.36, 7.13, 8.31], [1.87, 1.51, 8.67], [7.59, 0.53, 1.78], [4.37, 9.11, 6.1], [9.16, 9.73, 4.67], [6.75, 3.19, 6.17], [6.26, 2.88, 2.07], [2.25, 2.9, 11.08], [0.26, 1.83, 1.49], [0.59, 4.52, 2.3], [7.01, 1.61, 8.43], [2.11, 9.78, 7.56], [7.92, 8.47, 6.29], [5.0, 2.67, 10.92], [9.09, 5.59, 1.82], [10.52, 0.21, 8.36], [6.43, 0.26, 10.61], [2.9, 8.11, 10.41], [10.35, 5.71, 8.84], [9.31, 1.63, 10.38], [6.25, 8.7, 8.42], [1.24, 6.2, 11.03], [9.1, 10.21, 0.08], [10.79, 2.96, 8.53], [8.34, 8.47, 2.33]], "Ta": [[7.22, 7.19, 7.73], [1.09, 10.7, 8.83], [7.57, 4.26, 2.09], [9.12, 3.49, 10.62], [8.58, 8.54, 0.48], [10.88, 5.87, 1.27], [7.77, 8.41, 4.17], [3.03, 8.24, 6.89], [3.38, 9.6, 0.46], [5.18, 7.83, 10.01], [5.54, 2.1, 7.22], [2.47, 6.33, 9.66], [10.81, 10.9, 4.13], [1.63, 3.04, 1.68], [1.89, 8.04, 3.47], [6.22, 10.77, 8.88], [9.27, 9.94, 6.77], [2.71, 1.6, 4.69], [4.47, 5.58, 2.69], [5.88, 1.11, 1.38], [10.63, 7.63, 9.02], [1.42, 3.28, 7.82]]}}, "density": {"method": "The volume that VASP's r²SCAN+rVV10 gave after the learned potential's quench.", "known_error": "It was 4% from the measured density (root mean square) in 45 oxide glasses and dense films.", "g_per_cm3": 7.71}, "thermal_conductivity": {"method": "Calculated by the harmonic theory of Allen and Feldman, in r²SCAN+rVV10 without spin, by our plane-wave PAW DFT code. That relaxed the cell's atoms again at its volume, to 0.003 eV/Å, and found its force constants by perturbation theory, at 500 eV and Γ. They were interpolated to 4×4×4 wavevectors, with the long-ranged forces of the Born charges. A mode's diffusivity sums its couplings to the others by the heat flux, and we gave that sum's delta function a Gaussian's standard deviation of 1.1 meV, which is four spacings of the lower half of the modes. The modes have Bose–Einstein statistics, and the structure is frozen at every temperature. Anharmonicity, the long free paths of sound waves, any electrons' heat and a film's interfaces are left out.", "known_error": "It usually reads low, and it failed its check on films. For about 55 bulk oxide glasses at room temperature, it gave a median 0.8 of the measured value, and 0.65 to 1.1 for eight in ten. About a quarter of those were measured as diffusivities, which we multiplied by our own heat capacities. For 19 oxide and nitride films the median was 0.8 too, but that range was 0.5 to 1.6, and it predicted the changes between one laboratory's films no better than assuming none. In–Zn and In–Ga–Zn oxides read 0.45 to 0.75, and no oxide of Hf or Zr could be checked. Other temperatures are nearly unchecked, and the cold values can be much lower still, as Si₃N₄'s was at 100 K.", "at_300_k_w_per_m_k": 0.722, "along_x_y_and_z_at_300_k_w_per_m_k": [0.761, 0.733, 0.674], "by_temperature_w_per_m_k": {"100 K": 0.367, "150 K": 0.5, "200 K": 0.597, "250 K": 0.669, "300 K": 0.722, "400 K": 0.793, "500 K": 0.834, "600 K": 0.859}}, "dielectric_response": {"method": "Perturbation theory in r²SCAN+rVV10 by our DFT code, on a shifted 2×2×2 mesh, with the ions' part from the harmonic modes at Γ. One soft mode can dominate that part in a cell.", "known_error": "These weren't themselves checked against measurements. In 356 oxide cells both constants were a median 2% above those of a method in VASP, whose static constant erred by about 25% against measured oxides. That one was 1.6 to 1.8 times too high for five of nine films with much La or Zr, and only 0.4 to 0.6 of the four highest measured constants, those of Nb₂O₅, SrTa₂O₆, LaLuO₃ and a bismuth borate.", "electronic_dielectric_constant": 4.38, "static_dielectric_constant": 19.4, "mean_born_charges_e": {"Hf": 5.47, "Nb": 5.91, "O": -2.49, "Ta": 6.11}}, "notes_on_the_results": {"remarks": ["One melt gave no relaxation. The relaxation stalled."]}, "run_times": ["r²SCAN+rVV10 relaxation, perturbation theory with a field and Allen–Feldman sums in our DFT code (102 atoms): 629 s on 16 vCPUs (AMD EPYC)."]}